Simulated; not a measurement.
{"formula": "Hf5Rh6Au", "space_group": "Immm", "property": "relaxed structure and formation energy", "method": {"name": "r²SCAN", "program": "our DFT code", "known_error": "On alloys and other crystals with few anions or none in our tests, it missed measured formation enthalpies by 0.05 eV per atom and volumes by 1.5% on average. Its competing phases and elements may have used any of our builds. Put on one zero, their energies agreed within 0.13 meV per atom in nine of ten, but about one magnetic run in fifty ended in another state."}, "notes": ["A learned potential took the relaxation's first steps, and DFT finished it. No distortion of lower symmetry was looked for, except any that an order of spins or orbitals brings, so the crystal may be unstable against one.", "The values with spin–orbit coupling rest on a further run, with no atom moved. All the others leave it out. In our tests on six compounds, our DFT code and VASP differed by 0.01 eV per atom on average in the coupling's effect on the formation energy.", "The hull is built from a list of measured and predicted phases of these elements, in the same method. Most of those were relaxed by a learned potential and then loosely by DFT, which in a few left the potential's cell as it was.", "In our tests the cohesive energies of 22 transition metals missed by 0.4 eV per atom on average, and a compound carries its elements' errors in proportion.", "The states at the Fermi level are averaged over about 0.1 eV.", "A label such as Hf1 counts that element's sites, in the structure's order.", "The formation energy is relative to hcp Hf, fcc Rh and fcc Au.", "Our list of phases has no other structure of this formula, so none was compared."], "values": {"formation_energy_eV_per_atom": -0.892, "energy_above_hull_meV_per_atom": 17, "cohesive_energy_eV_per_atom": 6.55, "band_gap_eV": 0.0, "states_at_fermi_level_per_eV_per_atom": 0.49, "unenhanced_sommerfeld_coefficient_mJ_per_K2_per_mol_of_atoms": 1.15, "density_g_per_cm3": 14.03, "volume_Å3_per_atom": 16.84, "magnetic_order": "none", "formation_energy_with_spin_orbit_eV_per_atom": -0.902, "band_gap_with_spin_orbit_eV": 0.0, "states_at_fermi_level_with_spin_orbit_per_eV_per_atom": 0.48, "dimensions_of_bonding": 3, "is_polar": false, "nearest_neighbours_Å": {"Hf–Rh": 2.69, "Rh–Au": 2.93}, "neighbours": {"Hf1": "8 Rh (4 at 2.69 and 4 at 2.76 Å) and 4 Hf at 3.21 Å", "Hf2": "8 Rh (2 at 2.72, 2 at 2.88 and 4 at 2.93 Å), 2 Au at 2.93 Å and 4 Hf (2 at 3.22 and 2 at 3.48 Å)", "Hf3": "8 Rh (2 at 2.73, 4 at 2.74 and 2 at 2.77 Å) and 6 Hf (2 at 3.21, 2 at 3.22 and 2 at 3.48 Å)", "Rh1": "6 Hf (2 at 2.69, 2 at 2.72 and 2 at 2.77 Å), 2 Au at 2.95 Å and 5 Rh (1 at 3.04 and 4 at 3.17 Å)", "Rh2": "7 Hf at 2.73 to 2.93 Å, 1 Au at 2.93 Å and 5 Rh (2 at 3.04, 2 at 3.17 and 1 at 3.19 Å)", "Au": "8 Rh (4 at 2.93 and 4 at 2.95 Å) and 4 Hf at 2.93 Å [cuboctahedron]"}, "lowest_mixture_of_other_formulas": [{"formula": "Hf2Rh3", "space_group": "C2/m", "share_of_atoms": 0.556, "formation_energy_eV_per_atom": -0.948, "structure_is_by_analogy": true}, {"formula": "HfRh", "space_group": "Cmcm", "share_of_atoms": 0.278, "formation_energy_eV_per_atom": -0.946, "structure_is_by_analogy": true}, {"formula": "Hf2RhAu3", "space_group": "P4mm", "share_of_atoms": 0.167, "formation_energy_eV_per_atom": -0.715, "structure_is_from": "OQMD"}], "energy_above_that_mixture_meV_per_atom": 17}, "structure": {"cell": {"a": 4.452, "b": 6.922, "c": 13.114}, "sites": [["Hf", "2a", 0, 0, 0], ["Hf", "4i", 0, 0, 0.3543], ["Hf", "4j", 0.5, 0, 0.1765], ["Rh", "4h", 0, 0.2807, 0.5], ["Rh", "8l", 0, 0.2303, 0.1717], ["Au", "2d", 0.5, 0, 0.5]], "relaxed_in": "r²SCAN", "before_relaxation": {"source": "a guess, made by putting other elements into another crystal's structure, and relaxing or resizing it with learned potentials", "space_group": "Immm", "cell": {"a": 4.49, "b": 6.919, "c": 13.061}, "sites": [["Hf", "2a", 0, 0, 0], ["Hf", "4i", 0, 0, 0.3548], ["Hf", "4j", 0.5, 0, 0.1778], ["Rh", "4h", 0, 0.2833, 0.5], ["Rh", "8l", 0, 0.2297, 0.1723], ["Au", "2d", 0.5, 0, 0.5]]}}, "notes_on_the_results": {"notes": ["The relaxed crystal is itself among the listed phases, one built by analogy with a form of LiHf₅Rh₆.", "No lower state came from starting with parallel spins."]}, "run_times": {"relaxation_and_ground_state": ["The learned potential PET-MAD, first guess at the structure, which DFT may not use (12 atoms): 11 s on 4 vCPUs (Intel Xeon).", "Our DFT code, r²SCAN single point, 4 runs (12 atoms): from 16 s (160 k-points, light settings) to 35 s (48 k-points, spin-polarised) on 4 vCPUs (Intel Xeon), summing to 1.8 min.", "Our DFT code, r²SCAN single point (12 atoms, 480 k-points): 15 s on 16 vCPUs (Intel Xeon).", "Our DFT code, r²SCAN relaxation (12 atoms, 192 k-points, 6 steps): 19 s on 16 vCPUs (Intel Xeon).", "Our DFT code, r²SCAN single point with band energies (12 atoms, 243 k-points, bands at 193 k-points): 12 s on 16 vCPUs (AMD EPYC).", "Our DFT code, r²SCAN single point with density of states (12 atoms, 135 k-points, 1,080-point k-mesh for the density of states): 21 s on 16 vCPUs (Intel Xeon).", "Our DFT code, r²SCAN+SOC single point with density of states (12 atoms, 135 k-points, 1,080-point k-mesh for the density of states): 44 s on 16 vCPUs (AMD EPYC).", "Together these used 37 vCPU-minutes."]}}